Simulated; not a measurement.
{"material": "Sr₀.₅Pb₀.₅HfO₃/SrHfO₃ on Sr₀.₅Pb₀.₅HfO₃(001)", "family": "junctions of perovskite oxides", "design": {"substrate": "Sr0.5Pb0.5HfO3", "face": "001", "first": "Sr0.5Pb0.5HfO3", "second": "SrHfO3"}, "junction": "Sr₀.₅Pb₀.₅HfO₃/SrHfO₃ on Sr₀.₅Pb₀.₅HfO₃(001)", "structure": "perovskite", "substrate": "Sr₀.₅Pb₀.₅HfO₃", "face": "(001)", "method": {"program": "dft", "version": "0.2.0 for most permittivities and relaxations of superlattices", "settings": "PAW at 520 eV. Each layer is relaxed in r²SCAN as a strained bulk crystal. Its band edges are those of a dielectric-dependent hybrid, which is PBE0 with its share of exact exchange set once to the inverse of the layer's electronic permittivity in r²SCAN. r²SCAN adds the shifts from a finer k-mesh and from spin–orbit coupling. The potentials at the atoms of an r²SCAN superlattice line up the two layers, whose middles are held while the interfaces relax, and the barriers are the mean of its two interfaces'."}, "check_against_measurements": {"summary": "The barrier for holes was compared with five measured junctions (Schafranek et al., 2011; Treske et al., 2015; Baniecki et al., 2017; Kim et al., 2019; Hoffmann et al., 2026), which are too few for a verdict. Two of the five are photoemission values that their authors think 0.3 and 0.4 eV too small, and two more junctions were left out since laboratories disagree. Its mean error was 0.58 eV in a value, more than the measured values' mean size of 0.34 eV, and 0.43 eV in a change between two junctions, which beats predicting no change (0.73 eV) only through one of the five. Two barriers calculated as 1.1 eV were measured as 0.16 and 0.30 eV, and one calculated as −0.54 eV as 0.15 eV. HSE06, which hadn't been chosen beforehand, did better on the same five, with 0.37 eV in a value and 0.16 eV in a change. The barrier for electrons did worse than predicting no change, with a mean error of 1.2 eV on six junctions, whose values were derived from valence offsets and gaps, or from tunnelling fits that their authors call underestimates (Kim et al., 2017 and 2019; Cho et al., 2021). Alloys and the gaps are unchecked.", "properties": {"barrier for holes": {"bar": "missed, with too few cases, an error in a change of 0.43 eV, against a bar of 0.35 and 0.73 for predicting no change, and an error in a value of 0.58 eV, against a bar of 0.17", "least_change_taken_as_resolved": "0.75 eV"}}, "failed": {"barrier for electrons": "an error in a change of 0.83 eV, against a bar of 0.13 and 0.27 for predicting no change"}}, "warnings": "An alloy is one small ordered cell, the interfaces are undoped, and the atoms don't vibrate. Whether a layer could be grown, or would relax its strain, separate or take another structure, is untested. Each bulk layer keeps a centre of inversion, so a ferroelectric is calculated unpolarised. The superlattice's free planes can polarise. In five junctions with a titanate, barring their moves in the plane changed the r²SCAN line-up by up to 0.05 eV. Relaxed in the DFT code's r²SCAN, eleven alloys' lattice constants lay from 0.1% below to 0.8% above the interpolated ones, so an alloy's strains can be out by that much. Two B cations in equal amounts are in rock-salt order, whose gap may be far from a random alloy's. The layers share an AO plane at one interface and a BO₂ plane at the other, and the barriers are the mean of the two. Those planes leave no charge even where the cations' valences differ, so any electron gas is left out.", "definitions": "The barrier for electrons is the second layer's conduction edge less the first's, and that for holes is the first's valence edge less the second's. Of the four methods, the last is the result, and the only one that the check against measurements speaks of. The substrate only sets the lattice in the plane. Strain is positive under tension, against a lattice that in an alloy is interpolated linearly between calculated ones.", "barriers_from_the_first_layer_into_the_second_eV": {"r²SCAN": {"electrons": 0.154, "holes": 0.758}, "HSE06": {"electrons": 0.314, "holes": 1.058}, "dielectric-dependent hybrid": {"electrons": 0.443, "holes": 1.256}, "that hybrid with spin–orbit coupling": {"electrons": 0.953, "holes": 1.213}}, "calculated_alignment": "straddling (type I)", "layers": [{"material": "Sr₀.₅Pb₀.₅HfO₃", "is_an_ordered_model_of_an_alloy": true, "strains_along_the_cell_vectors_in_the_plane_percent": [0.0, 0.0], "principal_strains_in_the_plane_percent": [0.0, 0.0], "strain_along_the_growth_percent": -0.05, "mean_bonds_A": {"Hf–O": 2.086}, "mean_B_O_B_angles_degrees": {"in the plane": 158.7, "across the plane": 158.4}, "electronic_permittivity_r2scan": 4.86, "share_of_exact_exchange": 0.206, "orbitals_of_the_edges_r2scan": {"valence": {"O 2p": 0.768, "Pb 6s": 0.224}, "conduction": {"O 2s": 0.108, "O 2p": 0.122, "Hf 5s": 0.006, "Hf 6s": 0.013, "Hf 5d": 0.086, "Sr 5s": 0.081, "Pb 6p": 0.578}}, "gap_eV": {"r²SCAN": 3.861, "HSE06": 4.475, "dielectric-dependent hybrid": 4.852, "that hybrid with spin–orbit coupling": 4.271}, "structure_before_relaxing_A": {"symbols": ["O", "O", "O", "O", "O", "O", "O", "O", "O", "O", "O", "O", "Hf", "Hf", "Hf", "Hf", "Sr", "Pb", "Sr", "Pb"], "cell": [[5.797, 0.0, 0.0], [0.0, 5.797, 0.0], [0.0, 0.0, 8.198]], "positions": [[1.304325, 1.594175, -0.204955], [4.202825, 1.304325, 0.204955], [1.594175, 4.492675, -0.204955], [4.492675, 4.202825, 0.204955], [0.289843, 0.0, 2.0495], [2.608657, 2.8985, 2.0495], [1.304325, 1.594175, 4.303955], [4.202825, 1.304325, 3.894045], [1.594175, 4.492675, 4.303955], [4.492675, 4.202825, 3.894045], [-0.289843, 0.0, 6.1485], [3.188343, 2.8985, 6.1485], [0.0, 0.0, 0.0], [2.8985, 2.8985, 0.0], [0.0, 0.0, 4.099], [2.8985, 2.8985, 4.099], [2.8985, 0.0, 2.0495], [0.0, 2.8985, 2.0495], [2.8985, 0.0, 6.1485], [0.0, 2.8985, 6.1485]]}, "structure_after_relaxing_A": {"symbols": ["O", "O", "O", "O", "O", "O", "O", "O", "O", "O", "O", "O", "Hf", "Hf", "Hf", "Hf", "Sr", "Pb", "Sr", "Pb"], "cell": [[5.797, 0.0, 0.0], [0.0, 5.797, 0.0], [0.0, 0.0, 8.193781]], "positions": [[1.29535, 1.6045, 7.865291], [4.149808, 1.253161, 0.254018], [1.647192, 4.543839, 7.939763], [4.50165, 4.1925, 0.32849], [0.390704, 0.072312, 2.048445], [2.514724, 2.939363, 2.048445], [1.29535, 1.6045, 4.425381], [4.149808, 1.253161, 3.842872], [1.647192, 4.543839, 4.350909], [4.50165, 4.1925, 3.7684], [5.406296, -0.072312, 6.145336], [3.282276, 2.857637, 6.145336], [0.0, -0.0, 0.0], [2.8985, 2.8985, 0.0], [0.0, -0.0, 4.096891], [2.8985, 2.8985, 4.096891], [2.922827, -0.126492, 2.048445], [-0.047372, 2.822474, 2.048445], [2.874173, 0.126492, 6.145336], [0.047372, 2.974526, 6.145336]]}}, {"material": "SrHfO₃", "is_an_ordered_model_of_an_alloy": false, "strains_along_the_cell_vectors_in_the_plane_percent": [0.29, 0.29], "principal_strains_in_the_plane_percent": [0.29, 0.29], "strain_along_the_growth_percent": -0.28, "mean_bonds_A": {"Hf–O": 2.084}, "mean_B_O_B_angles_degrees": {"in the plane": 158.4, "across the plane": 156.9}, "electronic_permittivity_r2scan": 4.08, "share_of_exact_exchange": 0.245, "orbitals_of_the_edges_r2scan": {"valence": {"O 2p": 0.98, "Hf 5p": 0.008, "Hf 4f": 0.009}, "conduction": {"O 2p": 0.022, "Hf 5d": 0.977}}, "gap_eV": {"r²SCAN": 4.773, "HSE06": 5.848, "dielectric-dependent hybrid": 6.552, "that hybrid with spin–orbit coupling": 6.438}, "structure_before_relaxing_A": {"symbols": ["O", "O", "O", "O", "O", "O", "O", "O", "O", "O", "O", "O", "Hf", "Hf", "Hf", "Hf", "Sr", "Sr", "Sr", "Sr"], "cell": [[5.797, 0.0, 0.0], [0.0, 5.797, 0.0], [0.0, 0.0, 8.159609]], "positions": [[1.304325, 1.594175, -0.203994], [4.202825, 1.304325, 0.203994], [1.594175, 4.492675, -0.203994], [4.492675, 4.202825, 0.203994], [0.289845, 0.0, 2.039902], [2.608655, 2.8985, 2.039902], [1.304325, 1.594175, 4.283799], [4.202825, 1.304325, 3.87581], [1.594175, 4.492675, 4.283799], [4.492675, 4.202825, 3.87581], [-0.289845, 0.0, 6.119707], [3.188345, 2.8985, 6.119707], [0.0, 0.0, 0.0], [2.8985, 2.8985, 0.0], [0.0, 0.0, 4.079805], [2.8985, 2.8985, 4.079805], [2.8985, 0.0, 2.039902], [0.0, 2.8985, 2.039902], [2.8985, 0.0, 6.119707], [0.0, 2.8985, 6.119707]]}, "structure_after_relaxing_A": {"symbols": ["O", "O", "O", "O", "O", "O", "O", "O", "O", "O", "O", "O", "Hf", "Hf", "Hf", "Hf", "Sr", "Sr", "Sr", "Sr"], "cell": [[5.797, 0.0, 0.0], [0.0, 5.797, 0.0], [0.0, 0.0, 8.150979]], "positions": [[1.272989, 1.626382, 7.850541], [4.171489, 1.272118, 0.300437], [1.625511, 4.524882, 7.850541], [4.524011, 4.170618, 0.300437], [0.407673, 0.085514, 2.037745], [2.490827, 2.984014, 2.037745], [1.272989, 1.626382, 4.375927], [4.171489, 1.272118, 3.775052], [1.625511, 4.524882, 4.375927], [4.524011, 4.170618, 3.775052], [5.389327, -0.085514, 6.113234], [3.306173, 2.812986, 6.113234], [0.0, 0.0, -0.0], [2.8985, 2.8985, -0.0], [0.0, 0.0, 4.075489], [2.8985, 2.8985, 4.075489], [2.930163, -0.144734, 2.037745], [-0.031663, 2.753766, 2.037745], [2.866837, 0.144734, 6.113234], [0.031663, 3.043234, 6.113234]]}}], "superlattice": {"thicknesses_A": {"Sr₀.₅Pb₀.₅HfO₃": 22.5, "SrHfO₃": 26.5}, "atoms_held": [1, 3, 6, 8, 11, 14, 17, 20, 23, 26, 29, 31, 34, 36, 39, 42, 45, 48, 51, 53, 56, 59, 63, 66, 70, 73, 76, 79, 82, 85, 89, 92, 95, 98, 102, 105, 108, 111, 115, 118], "structure_before_relaxing_A": {"symbols": ["O", "O", "O", "O", "O", "O", "O", "O", "O", "O", "O", "O", "O", "O", "O", "O", "O", "O", "O", "O", "O", "O", "O", "O", "O", "O", "O", "O", "O", "O", "O", "O", "O", "Hf", "Hf", "Hf", "Hf", "Hf", "Hf", "Hf", "Hf", "Hf", "Hf", "Hf", "Sr", "Sr", "Sr", "Pb", "Pb", "Pb", "Sr", "Sr", "Pb", "Pb", "Pb", "O", "O", "O", "O", "O", "O", "O", "O", "O", "O", "O", "O", "O", "O", "O", "O", "O", "O", "O", "O", "O", "O", "O", "O", "O", "O", "O", "O", "O", "O", "O", "O", "O", "O", "O", "O", "O", "O", "O", "Hf", "Hf", "Hf", "Hf", "Hf", "Hf", "Hf", "Hf", "Hf", "Hf", "Hf", "Hf", "Hf", "Sr", "Sr", "Sr", "Sr", "Sr", "Sr", "Sr", "Sr", "Sr", "Sr", "Sr", "Sr", "Sr"], "cell": [[5.797, 0.0, 0.0], [0.0, 5.797, 0.0], [0.0, 0.0, 49.02358]], "positions": [[1.29535, 1.6045, 48.695089], [1.29535, 1.6045, 7.865291], [1.29535, 1.6045, 16.059072], [4.149808, 1.253161, 8.447799], [4.149808, 1.253161, 16.64158], [1.647192, 4.543839, 48.769561], [1.647192, 4.543839, 7.939763], [1.647192, 4.543839, 16.133544], [4.50165, 4.1925, 8.522271], [4.50165, 4.1925, 16.716052], [0.390704, 0.072312, 2.048445], [0.390704, 0.072312, 10.242226], [0.390704, 0.072312, 18.436007], [2.514724, 2.939363, 2.048445], [2.514724, 2.939363, 10.242226], [2.514724, 2.939363, 18.436007], [1.29535, 1.6045, 4.425381], [1.29535, 1.6045, 12.619162], [1.29535, 1.6045, 20.812943], [4.149808, 1.253161, 3.842872], [4.149808, 1.253161, 12.036653], [4.149808, 1.253161, 20.230434], [1.647192, 4.543839, 4.350909], [1.647192, 4.543839, 12.54469], [1.647192, 4.543839, 20.738471], [4.50165, 4.1925, 3.7684], [4.50165, 4.1925, 11.962181], [4.50165, 4.1925, 20.155962], [5.406296, 5.724688, 6.145336], [5.406296, 5.724688, 14.339117], [3.282276, 2.857637, 6.145336], [3.282276, 2.857637, 14.339117], [3.282276, 2.857637, 22.532898], [-0.0, -0.0, -0.0], [-0.0, -0.0, 8.193781], [-0.0, -0.0, 16.387562], [2.8985, 2.8985, 8.193781], [2.8985, 2.8985, 16.387562], [-0.0, -0.0, 4.096891], [-0.0, -0.0, 12.290672], [-0.0, -0.0, 20.484453], [2.8985, 2.8985, 4.096891], [2.8985, 2.8985, 12.290672], [2.8985, 2.8985, 20.484453], [2.922827, 5.670508, 2.048445], [2.922827, 5.670508, 10.242226], [2.922827, 5.670508, 18.436007], [5.749628, 2.822474, 2.048445], [5.749628, 2.822474, 10.242226], [5.749628, 2.822474, 18.436007], [2.874173, 0.126492, 6.145336], [2.874173, 0.126492, 14.339117], [0.047372, 2.974526, 6.145336], [0.047372, 2.974526, 14.339117], [0.047372, 2.974526, 22.532898], [1.272989, 1.626382, 24.270205], [1.272989, 1.626382, 32.421184], [1.272989, 1.626382, 40.572163], [4.171489, 1.272118, 24.87108], [4.171489, 1.272118, 33.022059], [4.171489, 1.272118, 41.173038], [4.171489, 1.272118, 0.300437], [1.625511, 4.524882, 24.270205], [1.625511, 4.524882, 32.421184], [1.625511, 4.524882, 40.572163], [4.524011, 4.170618, 24.87108], [4.524011, 4.170618, 33.022059], [4.524011, 4.170618, 41.173038], [4.524011, 4.170618, 0.300437], [0.407673, 0.085514, 26.608388], [0.407673, 0.085514, 34.759367], [0.407673, 0.085514, 42.910346], [2.490827, 2.984014, 26.608388], [2.490827, 2.984014, 34.759367], [2.490827, 2.984014, 42.910346], [1.272989, 1.626382, 28.94657], [1.272989, 1.626382, 37.097549], [1.272989, 1.626382, 45.248528], [4.171489, 1.272118, 28.345695], [4.171489, 1.272118, 36.496674], [4.171489, 1.272118, 44.647653], [1.625511, 4.524882, 28.94657], [1.625511, 4.524882, 37.097549], [1.625511, 4.524882, 45.248528], [4.524011, 4.170618, 28.345695], [4.524011, 4.170618, 36.496674], [4.524011, 4.170618, 44.647653], [5.389327, 5.711486, 22.532898], [5.389327, 5.711486, 30.683877], [5.389327, 5.711486, 38.834856], [5.389327, 5.711486, 46.985835], [3.306173, 2.812986, 30.683877], [3.306173, 2.812986, 38.834856], [3.306173, 2.812986, 46.985835], [-0.0, -0.0, 24.570643], [-0.0, -0.0, 32.721622], [-0.0, -0.0, 40.872601], [2.8985, 2.8985, 24.570643], [2.8985, 2.8985, 32.721622], [2.8985, 2.8985, 40.872601], [2.8985, 2.8985, 0.0], [-0.0, -0.0, 28.646132], [-0.0, -0.0, 36.797111], [-0.0, -0.0, 44.94809], [2.8985, 2.8985, 28.646132], [2.8985, 2.8985, 36.797111], [2.8985, 2.8985, 44.94809], [2.930163, 5.652266, 26.608388], [2.930163, 5.652266, 34.759367], [2.930163, 5.652266, 42.910346], [5.765337, 2.753766, 26.608388], [5.765337, 2.753766, 34.759367], [5.765337, 2.753766, 42.910346], [2.866837, 0.144734, 22.532898], [2.866837, 0.144734, 30.683877], [2.866837, 0.144734, 38.834856], [2.866837, 0.144734, 46.985835], [0.031663, 3.043234, 30.683877], [0.031663, 3.043234, 38.834856], [0.031663, 3.043234, 46.985835]]}, "structure_after_relaxing_A": {"symbols": ["O", "O", "O", "O", "O", "O", "O", "O", "O", "O", "O", "O", "O", "O", "O", "O", "O", "O", "O", "O", "O", "O", "O", "O", "O", "O", "O", "O", "O", "O", "O", "O", "O", "Hf", "Hf", "Hf", "Hf", "Hf", "Hf", "Hf", "Hf", "Hf", "Hf", "Hf", "Sr", "Sr", "Sr", "Pb", "Pb", "Pb", "Sr", "Sr", "Pb", "Pb", "Pb", "O", "O", "O", "O", "O", "O", "O", "O", "O", "O", "O", "O", "O", "O", "O", "O", "O", "O", "O", "O", "O", "O", "O", "O", "O", "O", "O", "O", "O", "O", "O", "O", "O", "O", "O", "O", "O", "O", "O", "Hf", "Hf", "Hf", "Hf", "Hf", "Hf", "Hf", "Hf", "Hf", "Hf", "Hf", "Hf", "Hf", "Sr", "Sr", "Sr", "Sr", "Sr", "Sr", "Sr", "Sr", "Sr", "Sr", "Sr", "Sr", "Sr"], "cell": [[5.797, 0.0, 0.0], [0.0, 5.797, 0.0], [0.0, 0.0, 49.02358]], "positions": [[1.286833, 1.60093, 48.691722], [1.29535, 1.6045, 7.865291], [1.288695, 1.613521, 16.061719], [4.149808, 1.253161, 8.447799], [4.157188, 1.262853, 16.644702], [1.611857, 4.507877, 48.717462], [1.647192, 4.543839, 7.939763], [1.649441, 4.551323, 16.133163], [4.50165, 4.1925, 8.522271], [4.492491, 4.204827, 16.711154], [0.380289, -0.096401, 2.047725], [0.390704, 0.072312, 10.242226], [0.395053, 0.125557, 18.43238], [2.543763, 2.983234, 2.046685], [2.514724, 2.939363, 10.242226], [2.50459, 2.936897, 18.431344], [1.315685, 1.576421, 4.407637], [1.29535, 1.6045, 12.619162], [1.300725, 1.606448, 20.786764], [4.139503, 1.239169, 3.852817], [4.149808, 1.253161, 12.036653], [4.179746, 1.285937, 20.19412], [1.622223, 4.515558, 4.380326], [1.647192, 4.543839, 12.54469], [1.65815, 4.558604, 20.724292], [4.496359, 4.191347, 3.785183], [4.50165, 4.1925, 11.962181], [4.475822, 4.226817, 20.174668], [5.403429, 5.685132, 6.14568], [5.406296, 5.724688, 14.339117], [3.289596, 2.859574, 6.147139], [3.282276, 2.857637, 14.339117], [3.251215, 2.809063, 22.529195], [-0.002073, 0.0403, -0.004514], [0.0, 0.0, 8.193781], [-0.000961, -0.012329, 16.381625], [2.8985, 2.8985, 8.193781], [2.901993, 2.902346, 16.38797], [-0.004551, 0.030276, 4.101899], [0.0, 0.0, 12.290672], [0.005503, -0.037189, 20.475055], [2.894429, 2.896981, 4.099767], [2.8985, 2.8985, 12.290672], [2.905379, 2.900737, 20.477181], [2.920013, 5.679132, 2.053804], [2.922827, 5.670508, 10.242226], [2.928075, 5.669513, 18.433264], [5.748821, 3.023567, 2.038772], [5.749628, 2.822474, 10.242226], [5.766173, 2.72968, 18.435172], [2.870486, 0.129537, 6.145801], [2.874173, 0.126492, 14.339117], [0.041425, 3.033296, 6.141542], [0.047372, 2.974526, 14.339117], [0.048467, 2.760163, 22.535082], [1.277973, 1.632935, 24.308077], [1.272989, 1.626382, 32.421184], [1.272243, 1.627337, 40.570998], [4.187263, 1.289563, 24.882146], [4.171489, 1.272118, 33.022059], [4.170511, 1.271439, 41.171631], [4.125302, 1.22592, 0.249611], [1.673064, 4.570815, 24.324942], [1.625511, 4.524882, 32.421184], [1.626041, 4.525806, 40.573496], [4.509828, 4.196663, 24.905738], [4.524011, 4.170618, 33.022059], [4.524709, 4.170391, 41.172484], [4.520704, 4.162448, 0.269147], [0.403975, 0.099674, 26.611104], [0.407673, 0.085514, 34.759367], [0.406558, 0.089083, 42.909645], [2.491597, 2.971589, 26.614847], [2.490827, 2.984014, 34.759367], [2.491696, 2.981979, 42.908828], [1.272783, 1.625478, 28.950471], [1.272989, 1.626382, 37.097549], [1.268664, 1.631153, 45.249031], [4.171862, 1.269471, 28.356196], [4.171489, 1.272118, 36.496674], [4.167858, 1.269902, 44.651527], [1.628917, 4.526122, 28.946039], [1.625511, 4.524882, 37.097549], [1.626013, 4.527484, 45.239006], [4.528567, 4.165665, 28.347174], [4.524011, 4.170618, 36.496674], [4.52512, 4.170603, 44.645815], [5.418818, 5.90387, 22.528003], [5.38936, 5.708896, 30.685452], [5.389327, 5.711486, 38.834856], [5.394545, 5.696166, 46.986186], [3.306719, 2.813893, 30.686305], [3.306173, 2.812986, 38.834856], [3.304988, 2.825894, 46.982578], [0.003601, -0.042617, 24.579956], [0.0, 0.0, 32.721622], [-0.000229, 0.000782, 40.87176], [2.91155, 2.902047, 24.583764], [2.8985, 2.8985, 32.721622], [2.898751, 2.898362, 40.871758], [2.886055, 2.893914, -0.009175], [-0.00039, -0.003882, 28.64999], [0.0, 0.0, 36.797111], [0.000754, 0.003518, 44.946105], [2.89978, 2.897727, 28.649696], [2.8985, 2.8985, 36.797111], [2.897607, 2.898931, 44.946135], [2.926803, 5.658708, 26.611421], [2.930163, 5.652266, 34.759367], [2.929856, 5.651384, 42.909771], [5.767728, 2.73043, 26.615411], [5.765337, 2.753766, 34.759367], [5.766202, 2.755797, 42.909465], [2.878909, 0.116258, 22.521369], [2.867185, 0.145355, 30.685114], [2.866837, 0.144734, 38.834856], [2.870954, 0.137865, 46.985029], [0.03124, 3.041496, 30.685289], [0.031663, 3.043234, 38.834856], [0.029668, 3.065277, 46.981023]]}}, "run_times": ["r²SCAN relaxation of a strained layer in the DFT code, 4 runs (20 atoms): 53 to 74 s each on 16 vCPUs (AMD EPYC, Intel Xeon).", "r²SCAN bands and permittivity of a strained layer in the DFT code, 2 runs (20 atoms): 127 to 179 s each on 16 vCPUs (Intel Xeon).", "r²SCAN, HSE06, dielectric-dependent hybrid and spin–orbit levels of a strained layer in the DFT code, 2 runs (20 atoms): 188 to 231 s each on 16 vCPUs (AMD EPYC, Intel Xeon).", "r²SCAN relaxation of the superlattice (120 atoms): 560 s on 16 vCPUs (Intel Xeon)."]}